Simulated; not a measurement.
{"formula": "BaSr5Te6", "space_group": "C2/m", "property": "spin–orbit splittings at the band edges", "method": {"name": "r²SCAN with spin–orbit coupling", "program": "dft", "known_error": "In our tests on 11 semiconductors with no atom heavier than tellurium, r²SCAN's split-off energies were typically 5% under the measured ones (in Carrier and Wei, arXiv:cond-mat/0403409), while its gaps are usually too narrow, and its spin splittings have had only one test against measurement (Sakano et al., arXiv:1205.3005)."}, "notes": ["The bands, and so the gap, were made self-consistent with spin–orbit coupling, with no atom moved.", "The crystal has an inversion, which with time reversal keeps every level twofold, so no band's spins are split.", "Coordinates of k are in the reciprocal axes of the conventional cell.", "The remaining notes are on the crystal's structure and ground state.", "The gap in r²SCAN+rVV10 is typically 20 to 30% too narrow, by our tests.", "With spin–orbit coupling a gap in r²SCAN+rVV10 is usually too narrow, so it needn't be nearer the real one than the gap without."], "structure": {"cell": {"a": 8.24, "b": 14.271, "c": 8.238, "beta": 109.49}, "sites": [["Ba", "2a", 0, 0, 0], ["Sr", "2d", 0, 0.5, 0.5], ["Sr", "4g", 0, 0.3328, 0], ["Sr", "4h", 0, 0.1651, 0.5], ["Te", "4i", 0.2562, 0, 0.746], ["Te", "8j", 0.2446, 0.3296, 0.7455]], "relaxed_in": "r²SCAN+rVV10", "starting_structure": "a calculated one from the Alexandria database"}, "values": {"r²SCAN_gap_without_the_coupling_eV": 2.08, "r²SCAN_gap_with_the_coupling_eV": 1.82, "valence_top_at": "Γ", "conduction_bottom_at": "zone-boundary point k = (0.5, 0.5, −0.5)", "valence_split_off_energy_eV": 0.84, "valence_spin_splitting_meV": 0, "valence_spin_splitting_coefficient_α_eV_Å": 0, "conduction_spin_splitting_meV": 0, "conduction_spin_splitting_coefficient_α_eV_Å": 0}, "ground_state": {"method": "r²SCAN+rVV10", "program": "dft", "energy_above_hull_meV_per_atom": 7, "magnetic_order": "none"}, "notes_on_the_results": {"notes": ["Without the coupling, the valence edge at Γ has three levels within 4.5 meV. With it, the second pair of levels there lies 2.5 meV lower than the first, and the third 846 meV lower. That fits one threefold level which the crystal field has split, with a split-off energy of 844 meV, though the levels' orbitals weren't examined.", "Without the coupling, the conduction edge isn't a threefold level that lies clear of the other bands, so it gets no split-off energy."]}, "run_times": {"this_property": ["r²SCAN single point, 2 runs (12 atoms): 11 s (3×3×3 k-mesh) and 26 s (100 k-points) on 4 vCPUs (AMD EPYC).", "r²SCAN single point with band energies, 2 runs (12 atoms, 3×3×3 k-mesh): 10 s (bands at 75 k-points) and 17 s (bands at 72 k-points) on 16 vCPUs (AMD EPYC).", "r²SCAN+SOC single point with band energies (12 atoms, 3×3×3 k-mesh, with a search for the band edges over many further k-points): 19 s on 16 vCPUs (AMD EPYC).", "Together these used 15 vCPU-minutes."]}}